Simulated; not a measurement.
{"formula": "Ag5BiO5", "space_group": "C2/m", "property": "relaxed structure and formation energy", "method": {"name": "r²SCAN", "program": "dft", "known_error": "On oxides and halides in our tests, it missed measured formation enthalpies by 0.07 eV per atom and volumes by 1% on average. Its competing phases and elements may have used any of our builds. Put on one zero, their energies agreed within 0.13 meV per atom in nine of ten, but about one magnetic run in fifty ended in another state."}, "notes": ["The values with spin–orbit coupling rest on a further run, with no atom moved. All the others leave it out. In our tests on four compounds of Pb, formation energies lay 0.12 eV per atom below measured enthalpies on average without the coupling, and 0.03 below with it.", "The hull is built from a list of measured and predicted phases of these elements, in the same method. Most of those were relaxed by a learned potential and then loosely by DFT, which in a few left the potential's cell as it was.", "In our tests the cohesive energies of 22 transition metals missed by 0.4 eV per atom on average, and a compound carries its elements' errors in proportion.", "Without spin–orbit coupling, which lowers free atoms of Tl, Pb, Bi and Po, the cohesive energy is too high.", "The states at the Fermi level are averaged over about 0.1 eV.", "A label such as Ag1 counts that element's sites, in the structure's order.", "The formation energy is relative to fcc Ag, rhombohedral Bi and O₂ molecules.", "Our list of phases has no other structure of this formula, so none was compared."], "structure": {"cell": {"a": 11.528, "b": 4.38, "c": 7.129, "beta": 117.1}, "sites": [["Ag", "2a", 0, 0, 0], ["Ag", "4i", 0.3642, 0, 0.1055], ["Ag", "4i", 0.3407, 0, 0.6905], ["Bi", "2c", 0, 0, 0.5], ["O", "2d", 0, 0.5, 0.5], ["O", "4i", 0.1191, 0, 0.3363], ["O", "4i", 0.1676, 0, 0.7924]], "relaxed_in": "r²SCAN", "before_relaxation": {"source": "a calculated one from the Alexandria database", "space_group": "C2/m", "cell": {"a": 11.182, "b": 4.52, "c": 7.128, "beta": 112}, "sites": [["Ag", "2a", 0, 0, 0], ["Ag", "4i", 0.344, 0, 0.1202], ["Ag", "4i", 0.3522, 0, 0.6969], ["Bi", "2c", 0, 0, 0.5], ["O", "2d", 0, 0.5, 0.5], ["O", "4i", 0.1259, 0, 0.3172], ["O", "4i", 0.1709, 0, 0.787]]}}, "values": {"formation_energy_eV_per_atom": -0.374, "energy_above_hull_meV_per_atom": 49, "cohesive_energy_eV_per_atom": 3.18, "band_gap_eV": 0.0, "states_at_fermi_level_per_eV_per_atom": 0.22, "unenhanced_sommerfeld_coefficient_mJ_per_K2_per_mol_of_atoms": 0.52, "density_g_per_cm3": 8.58, "volume_Å3_per_atom": 14.57, "magnetic_order": "none", "formation_energy_with_spin_orbit_eV_per_atom": -0.33, "band_gap_with_spin_orbit_eV": 0.0, "states_at_fermi_level_with_spin_orbit_per_eV_per_atom": 0.23, "dimensions_of_bonding": 3, "is_polar": false, "nearest_neighbours_Å": {"Bi–O": 2.1, "Ag–O": 2.15}, "neighbours": {"Ag1": "4 O (2 at 2.15 and 2 at 2.92 Å, the nearest two 180° apart) and 8 Ag (4 at 2.98 and 4 at 3.06 Å)", "Ag2": "4 O (1 at 2.35, 2 at 2.39 and 1 at 2.52 Å) and 4 Ag (1 at 2.85, 2 at 2.98 and 1 at 3.03 Å)", "Ag3": "5 O at 2.26 to 2.74 Å and 4 Ag (1 at 2.85, 1 at 3.03 and 2 at 3.06 Å)", "Bi": "6 O (2 at 2.10, 2 at 2.17 and 2 at 2.19 Å) [BiO₆ octahedron]", "O1": "2 Bi at 2.19 Å (180° apart) and 4 Ag (2 at 2.52 and 2 at 2.74 Å)", "O2": "4 Ag (1 at 2.15, 2 at 2.26 and 1 at 2.65 Å) and 1 Bi at 2.17 Å", "O3": "1 Bi at 2.10 Å and 5 Ag (4 at 2.35 to 2.41 and 1 at 2.92 Å)"}, "shortest_distances_of_other_pairs_Å": {"Ag–Bi": 3.34}, "lowest_mixture_of_other_formulas": [{"formula": "Ag25Bi3O18", "space_group": "P-3", "share_of_atoms": 0.418, "formation_energy_eV_per_atom": -0.352, "structure_is_from": "the Materials Project"}, {"formula": "Ag2BiO3", "space_group": "Pnn2", "share_of_atoms": 0.382, "formation_energy_eV_per_atom": -0.641, "structure_is_from": "the Materials Project"}, {"formula": "AgO", "space_group": "P2_1/c", "share_of_atoms": 0.2, "formation_energy_eV_per_atom": -0.156, "structure_is_from": "the Materials Project"}], "energy_above_that_mixture_meV_per_atom": 49}, "notes_on_the_results": {"notes": ["DFT reaches this structure both by itself and after a learned potential has taken the relaxation's first steps. No distortion of lower symmetry was looked for, except any that an order of spins or orbitals brings, so the crystal may be unstable against one.", "Through its 4 O, Ag1 shares edges with 2 Bi, and corners with 14 Ag (Ag–O–Ag 67 to 169°). Through its 4 O, Ag2 shares edges with 2 Ag and 2 Bi, and corners with 11 Ag (Ag–O–Ag 67 to 180°) and 1 Bi. Through its 5 O, Ag3 shares edges with 2 Ag and 3 Bi, and corners with 12 Ag (Ag–O–Ag 70 to 180°). Through its 6 O, Bi shares edges with 12 Ag, and corners with 2 Ag and 2 Bi (Bi–O–Bi 180°).", "No lower state came from starting with parallel or opposed spins."]}, "run_times": {"relaxation_and_ground_state": ["The learned potential PET-MAD, first guess at the structure, which DFT may not use (11 atoms): 19 s on 4 vCPUs (Intel Xeon).", "r²SCAN single point, 11 runs (11 atoms): from 20 s (108 k-points, light settings) to 46 s (108 k-points, spin-polarised, light settings) on 4 vCPUs (Intel Xeon), summing to 5.5 min.", "r²SCAN single point, 3 runs: from 12 s (22 atoms, 60 k-points, spin-polarised, light settings) to 31 s (22 atoms, 96 k-points, spin-polarised, light settings) on 16 vCPUs (Intel Xeon), summing to 67 s.", "r²SCAN relaxation, 3 runs (11 atoms): from 9 s (96 k-points, 2 steps) to 58 s (288 k-points, 9 steps) on 16 vCPUs (Intel Xeon), summing to 82 s.", "r²SCAN single point with band energies (11 atoms, 288 k-points, bands at 386 k-points): 38 s on 16 vCPUs (Intel Xeon).", "r²SCAN single point with density of states (11 atoms, 108 k-points, 864-point k-mesh for the density of states): 6 s on 16 vCPUs (AMD EPYC).", "r²SCAN+SOC single point with density of states (11 atoms, 108 k-points, 864-point k-mesh for the density of states): 39 s on 16 vCPUs (AMD EPYC).", "Together these used 85 vCPU-minutes."]}}